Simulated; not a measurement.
{"reaction": "[In(C₁₀H₁₃N₂O₈)(H₂O)] + H₂O ⇌ [In(C₁₀H₁₂N₂O₈)(H₂O)₂]⁻ + H⁺", "what": "Loss of a proton from In(III) with 1 × ethylenediaminetetraacetate, at a net charge of 0", "ligand": {"name": "ethylenediaminetetraacetate", "as_a_neutral_molecule": "C₁₀H₁₆N₂O₈", "SMILES_without_its_movable_protons,_and_with_its_donors_numbered": "[O-:3]C(=[O:7])C[N:1](CC([O-:4])=[O:8])CC[N:2](CC([O-:5])=[O:9])CC([O-:6])=[O:10]"}, "about": "An equilibrium in water at 25 °C and infinite dilution, of the sort that decides what wet etches, cleans and polishes dissolve and keep in solution. A complex here has one central atom, and is given in its lowest form found, with whatever number of bound waters that has. Ions and ligands are crossed to fill series, so many of these species would really precipitate, polymerise or react further, or form too slowly to be seen, and none of that is considered.", "series": ["Loss of a proton from M(III) with 1 × ethylenediaminetetraacetate, at a net charge of 0", "Loss of a proton from In(III) with 1 × L, at a net charge of 0", "Loss of a proton from In(III) with n × ethylenediaminetetraacetate, at a net charge of +4 − 4n", "Loss of a proton from In(III) with 1 × ethylenediaminetetraacetate, at a net charge of q"], "method": {"solvent": "There are two models of the water, both inside a continuum. The fuller one gives each solute 12 explicit outer waters, beyond any that are bound to its centre. The other has no outer waters. The continuum has no hydrogen bonds, and hydrates small or highly charged ions too weakly, so without outer waters a reaction that neutralises charge is often too favourable by many powers of ten.", "structures": "The learned potential OrbMol-v2, with a cheap continuum and corrections from DFT, searched the number of bound waters, the donors, the protons' places, the shape and the conformation. The lowest forms were then relaxed in B3LYP-D4 by PySCF, in C-PCM water with SMD's radii, with def2-SVP on H to F, def2-TZVP on heavier atoms (less the main groups' f functions), and diffuse functions on N, chalcogens and halogens. They were ranked by their free energy in ωB97M-V, the main method, less 8 kJ/mol for each bound water, which is our estimate of its gain from outer waters. The lowest was given outer waters, as were any close second and any likely form with one or two more bound waters, which may last only among outer ones. The lowest of those was then taken, by that method and the potential's vibrations, or by DFT's own where those were in doubt. It's used in every method. The model with no outer waters uses the form from which that cluster was begun, which needn't be its own lowest. Except under its clusters, a species is described below as it is with no outer waters.", "outer_waters": "The learned potential searched about 250 arrangements of the outer waters on that form, and B3LYP-D4 relaxed the whole of the likeliest cluster in which the solute keeps its protons and ligands. Its vibrations are from one-sided differences of DFT's forces, less the potential's estimate of their anharmonic error. A solute X has the chemical potential of X(H₂O)₁₂, less that of (H₂O)₁₂ at a twelfth of the liquid's concentration. One minimum so stands for the liquid's many arrangements. Bound waters may come off as it relaxes, which leaves more than 12 outer ones, and those further ones are subtracted at water's own chemical potential. The solute's conformation isn't searched again among the waters, so it may keep an inner hydrogen bond that they would really open. A free ligand, or an ion with only water's ligands, usually has the mean of two or three independent searches. Any CCSD(T) value with outer waters is ωB97M-V's, plus what CCSD(T) changes in the reaction without them, in which each proton is for this counted as H₃O⁺ less H₂O. There is none if a species has another form among the waters.", "free_energies": "All methods share the terms for nuclear motion: a rigid rotor with B3LYP-D4's unscaled harmonic vibrations, from differences of its forces, with Grimme's free-rotor entropy for modes under about 100 cm⁻¹. Small imaginary wavenumbers, which waters' nearly free turns often give, count as real. The terms include the spin's multiplicity and the symmetry number, which for a complex and its clusters is that of its donors on the nearest ideal polyhedron, halved if it's chiral and its ligand isn't. A linear complex has the whole molecule's, if that is larger. Other forms, conformers and orbital degeneracy aren't counted. Solutes are at 1 mol/L, and water is the pure liquid.", "energies": "Final energies are single points by PySCF, in the def2-TZVPD basis with density fitting, in SMD's continuum of water at 25 °C, with SMD18's radii for Br and I and at least 2 Å for each metal. Elements past Kr have def2's scalar-relativistic core potentials, and there is no other relativity, no spin–orbit coupling and no counterpoise correction. The second continuum is C-PCM, with 1.2 times the van der Waals radii (1.32 Å for H, and at least 2.4 Å for metals) and no surface tensions. The values in a vacuum are on the same structures. There most ions with two or more negative charges don't bind their last electrons, which only the basis holds in.", "water": "With outer waters, a water molecule's chemical potential is the step from (H₂O)₁₂ to (H₂O)₁₃, by the means of about 16 searches of each. Without them, it's that of one molecule in the continuum, at 55.34 mol/L.", "protons": "With outer waters, the proton's chemical potential is calculated, as the step from (H₂O)₁₂ to H⁺(H₂O)₁₂. Without them it isn't calculated: its hydration free energy is −1112.5 kJ/mol, which Tissandier and colleagues derived from measurements (as given by Kelly, Cramer and Truhlar, J. Phys. Chem. B 111, 408).", "properties": "Charges, spins and Wiberg's bond orders are of ωB97M-V's orbitals in SMD, in intrinsic atomic orbitals that are built on the free atoms' Hartree–Fock orbitals. The frontier levels are that calculation's too, where the lowest empty one is often a diffuse state, and the dipole is about the centre of mass.", "tests": "Of 464 species that were searched again with twice the starts, 13 came out over 14 kJ/mol lower with outer waters, which is 2.5 powers of ten in a constant, and 13 as much higher. The largest fall was 25 kJ/mol. Of 925 searches of outer waters on ions that had several, 1 ended over 25 kJ/mol above their middle one, or the lower of two. Such a stray is left out, but wouldn't be noticed in a complex with a ligand, which nearly always has only one. In 189 reactions with no outer waters, ωB97M-V/def2-QZVPPD was 2.9 kJ/mol from the main method on average (4.2% of their free energies' mean size). In 189 reactions with no outer waters, ωB97M-V by Psi4 was 0.9 kJ/mol from the main method on average (1.3% of their free energies' mean size).", "runs": "The runs below include those on rival forms, whose warnings needn't apply to the forms that are used."}, "results": [{"model": "with 12 outer waters", "equation": "[In(C₁₀H₁₃N₂O₈)(H₂O)] + H₂O ⇌ [In(C₁₀H₁₂N₂O₈)(H₂O)₂]⁻ + H⁺", "known_error": "Against 183 pKa values of complexes and oxoacids that were measured, or follow from measured constants, ωB97M-V's values with 12 outer waters were 1.6 powers of ten off on average (26% of their mean size), with a mean error of −0.3. The other methods' average misses were: PBE0-D3(BJ) 2.2, r²SCAN-D4 2.6, CCSD(T) 2.1 (on 81). Between like-charged cases that differ only in the ion or the ligand, the 1548 changes were off by 55% of their measured mean size, and 90% of the 1221 of a power of ten or more had the right sign. Within one oxidation state, the 563 changes were off by 80% of their measured mean size, and 85% of the 362 of a power of ten or more had the right sign. The check of ωB97M-V, whose marks were 2 powers of ten, 50% and 85%, was missed. For the 50 with this case's charges, the mean error was −1.0, with a standard deviation of 2.2. For the 5 with this ion, the mean error was +0.8, with a standard deviation of 1.8. For the 13 with this ligand, the mean error was −0.3, with a standard deviation of 1.9.", "scatter": "Independent searches of one solute's outer waters scatter by about 6 kJ/mol, which here is a standard deviation of about 1.4 in the value.", "pKa": {"ωB97M-V": 1.7, "PBE0-D3(BJ)": 4.6, "r²SCAN-D4": 2.0}, "agreement": "The 3 methods agree in sign, and span 2.9, or 171% of ωB97M-V's value. They share the structures and the model of the water, whose errors aren't in that spread."}, {"model": "with no outer waters", "equation": "[In(C₁₀H₁₃N₂O₈)(H₂O)] + H₂O ⇌ [In(C₁₀H₁₂N₂O₈)(H₂O)₂]⁻ + H⁺", "known_error": "Against 184 pKa values of complexes and oxoacids that were measured, or follow from measured constants, ωB97M-V's values with no outer waters were 3.7 powers of ten off on average (61% of their mean size), with a mean error of −1.6. The other methods' average misses were: PBE0-D3(BJ) 3.7, r²SCAN-D4 3.6, LC-ωPBE-D3(BJ) 3.8, CCSD(T) 4.3 (on 98). Between like-charged cases that differ only in the ion or the ligand, the 1583 changes were off by 91% of their measured mean size, and 87% of the 1256 of a power of ten or more had the right sign. Within one oxidation state, the 564 changes were off by 118% of their measured mean size, and 85% of the 363 of a power of ten or more had the right sign. The check of ωB97M-V, whose marks were 2 powers of ten, 50% and 85%, was missed. For the 51 with this case's charges, the mean error was −1.4, with a standard deviation of 3.9. For the 5 with this ion, the mean error was −3.0, with a standard deviation of 2.6. For the 13 with this ligand, the mean error was +0.3, with a standard deviation of 4.3.", "pKa": {"ωB97M-V": 0.7, "PBE0-D3(BJ)": 4.8, "r²SCAN-D4": 2.2, "LC-ωPBE-D3(BJ)": 4.9}, "agreement": "The 4 methods agree in sign, and span 4.2. They share the structures and the model of the water, whose errors aren't in that spread.", "in_another_continuum": {"ωB97M-V in C-PCM": -1.4}}], "free_energy's_parts_kJ_per_mol": {"ωB97M-V energy in a vacuum": 1167.5, "ωB97M-V SMD solvation": -27.8, "the protons' cited hydration": -1112.5, "B3LYP-D4 nuclear motion, with spin and symmetry": -23.2, "total with no outer waters": 4.0, "ωB97M-V change to the model with outer waters": 5.8, "total with 12 outer waters": 9.8}, "species": [{"species": "[In(C₁₀H₁₃N₂O₈)(H₂O)]", "spin": "singlet", "coordination_number": 7, "shape": "capped trigonal prismatic", "opposite_each_other": ["carboxyl O of C₁₀H₁₃N₂O₈ and carboxyl O of C₁₀H₁₃N₂O₈", "carboxyl O of C₁₀H₁₃N₂O₈ and carboxyl O of C₁₀H₁₃N₂O₈"], "bonds_to_the_centre": [{"donor": "carboxyl O of C₁₀H₁₃N₂O₈", "B3LYP-D4_lengths_Å": [2.173, 2.174, 2.214, 2.419], "ωB97M-V_bond_orders": [0.38, 0.37, 0.34, 0.21]}, {"donor": "amine N of C₁₀H₁₃N₂O₈", "B3LYP-D4_lengths_Å": [2.365, 2.393], "ωB97M-V_bond_orders": [0.27, 0.26]}, {"donor": "H₂O", "B3LYP-D4_lengths_Å": [2.267], "ωB97M-V_bond_orders": [0.28]}], "ωB97M-V_charges_e": {"In": 1.44, "C₁₀H₁₃N₂O₈": -1.61, "H₂O": 0.17}, "the_ligands'_movable_protons_are_on": {"carboxyl O": 1}, "most_positive_proton": {"on": "O", "ωB97M-V_charge_e": 0.444, "B3LYP-D4_bond_length_Å": 0.978}, "ωB97M-V_levels_eV": {"highest filled": -9.872, "lowest empty": 0.458}, "ωB97M-V_dipole_D": 17.84, "ωB97M-V_SMD_solvation_energy_kJ_per_mol": -276.1, "B3LYP-D4_zero_point_energy_kJ_per_mol": 722.7, "symmetry_number": 2, "searched": {"relaxations by the learned potential": 396, "constitutions ranked by DFT": 32, "forms that DFT began to relax": 9}, "other_forms": [{"form": "[In(C₁₀H₁₃N₂O₈)(H₂O)₂]", "spin": "singlet", "shape": "capped octahedral", "donors": {"amine N of C₁₀H₁₃N₂O₈": 2, "carboxyl O of C₁₀H₁₃N₂O₈": 3, "H₂O": 2}, "the_ligands'_movable_protons_are_on": {"carboxyl O": 1}, "free_energy_above_it_with_no_outer_waters_kJ_per_mol": {"ωB97M-V": 14.9, "PBE0-D3(BJ)": 21.0, "r²SCAN-D4": 14.7, "LC-ωPBE-D3(BJ)": 21.1}}], "B3LYP-D4_harmonic_wavenumbers_cm⁻¹": "40 41 48 55 73 78 96 106 115 130 132 145 162 167 187 198 220 226 255 276 300 308 316 327 356 373 389 446 454 460 472 502 505 533 546 580 594 611 630 645 664 684 730 744 747 844 876 916 934 935 936 973 979 991 1004 1019 1048 1069 1122 1124 1137 1193 1202 1271 1275 1279 1284 1305 1310 1342 1351 1354 1362 1383 1389 1393 1397 1414 1427 1439 1446 1449 1461 1467 1474 1582 1641 1647 1652 1714 3057 3061 3063 3065 3069 3072 3118 3120 3122 3126 3128 3133 3675 3736 3810", "B3LYP-D4_atoms_Å": "In 0.000 0.000 0.000; O -1.975 1.077 0.888; C -2.978 0.371 0.871; O -4.188 0.832 1.084; C -2.923 -1.108 0.573; N -1.567 -1.614 0.818; C -1.308 -1.763 2.266; C 0.118 -1.407 2.688; O 0.792 -0.624 1.924; O 0.537 -1.841 3.770; C -1.278 -2.877 0.093; C -1.023 -2.654 -1.389; N 0.093 -1.710 -1.631; C -0.047 -1.033 -2.935; C -0.876 0.252 -2.879; O -0.938 0.875 -1.755; O -1.402 0.664 -3.921; C 1.427 -2.315 -1.477; C 2.501 -1.261 -1.179; O 2.109 -0.155 -0.658; O 3.685 -1.533 -1.423; H -3.188 -1.221 -0.489; H -3.682 -1.644 1.164; H -1.546 -2.783 2.602; H -1.958 -1.078 2.831; H -2.114 -3.584 0.218; H -0.396 -3.328 0.568; H -1.918 -2.241 -1.872; H -0.815 -3.624 -1.869; H -0.470 -1.712 -3.690; H 0.947 -0.727 -3.295; H 1.712 -2.892 -2.370; H 1.418 -3.005 -0.620; O 0.712 2.099 0.475; H -4.172 1.801 1.221; H 1.559 2.121 0.953; H 0.094 2.626 1.009", "forms_compared_with_outer_waters": {"about": "Each is from its own search, and as DFT left it. Their free energies are by ωB97M-V and the learned potential's vibrations, and are unsure by about 10 kJ/mol. ", "forms": [{"form": "[In(C₁₀H₁₃N₂O₈)(H₂O)]", "spin": "singlet", "shape": "capped trigonal prismatic", "donors": {"carboxyl O of C₁₀H₁₃N₂O₈": 4, "amine N of C₁₀H₁₃N₂O₈": 2, "H₂O": 1}, "the_ligands'_movable_protons_are_on": {"carboxyl O": 1}, "free_energy_kJ_per_mol": 0}, {"form": "[In(C₁₀H₁₃N₂O₈)(H₂O)₂]", "spin": "singlet", "shape": "capped octahedral", "donors": {"amine N of C₁₀H₁₃N₂O₈": 2, "carboxyl O of C₁₀H₁₃N₂O₈": 3, "H₂O": 2}, "the_ligands'_movable_protons_are_on": {"carboxyl O": 1}, "free_energy_kJ_per_mol": 0}]}, "its_clusters_with_outer_waters": [{"hydrogen_bonds_given_to_the_outer_waters": 3, "hydrogen_bonds_taken_from_them": 5, "ωB97M-V_charge_on_them_e": 0.05, "B3LYP-D4_bonds_to_the_centre_Å": {"carboxyl O of C₁₀H₁₃N₂O₈": [2.184, 2.207, 2.217, 2.323], "amine N of C₁₀H₁₃N₂O₈": [2.386, 2.418], "H₂O": [2.204]}, "ωB97M-V_chemical_potential_less_that_with_no_outer_waters_kJ_per_mol": -41.7}], "the_first_cluster's_B3LYP-D4_atoms_Å": "In 0.000 0.000 0.000; O -1.723 0.999 1.196; C -2.770 0.346 1.293; O -3.908 0.881 1.596; C -2.783 -1.141 1.018; N -1.412 -1.666 1.037; C -0.925 -1.830 2.422; C 0.526 -1.410 2.643; O 1.099 -0.689 1.758; O 1.065 -1.739 3.715; C -1.246 -2.913 0.252; C -1.235 -2.657 -1.247; N -0.166 -1.714 -1.651; C -0.504 -1.034 -2.914; C -1.366 0.212 -2.724; O -1.287 0.820 -1.595; O -2.062 0.619 -3.667; C 1.167 -2.336 -1.719; C 2.282 -1.305 -1.539; O 1.972 -0.194 -0.995; O 3.439 -1.600 -1.897; H -3.230 -1.269 0.021; H -3.439 -1.653 1.740; H -1.057 -2.867 2.766; H -1.516 -1.196 3.099; H -2.050 -3.627 0.493; H -0.298 -3.370 0.566; H -2.195 -2.230 -1.567; H -1.118 -3.617 -1.777; H -1.001 -1.721 -3.615; H 0.418 -0.684 -3.402; H 1.312 -2.880 -2.666; H 1.276 -3.062 -0.899; O 0.855 1.987 0.424; H -3.809 1.928 1.619; H 0.945 2.146 1.412; H 0.374 2.794 0.078; O 3.627 3.674 2.392; H 3.689 4.631 2.254; H 3.713 3.275 1.489; O 1.158 2.630 2.962; H 1.315 1.926 3.647; H 2.023 3.097 2.851; O 3.600 2.522 -0.087; H 4.131 1.727 -0.326; H 2.671 2.217 -0.033; O -2.369 1.558 4.564; H -2.065 2.353 4.064; H -3.281 1.755 4.825; O -2.694 3.117 -1.136; H -2.269 2.250 -1.355; H -3.164 3.399 -1.934; O -2.241 -0.686 -6.098; H -2.181 -0.255 -5.213; H -3.113 -1.107 -6.107; O -0.580 0.978 6.531; H -1.274 1.228 5.869; H -0.531 1.728 7.142; O -1.347 3.694 3.117; H -1.302 4.521 3.621; H -0.409 3.381 3.037; O -3.569 3.382 1.475; H -2.749 3.552 1.997; H -3.284 3.399 0.531; O 5.158 0.333 -0.877; H 4.564 -0.370 -1.242; H 5.614 -0.088 -0.133; O 1.627 0.779 4.887; H 0.868 0.847 5.516; H 1.558 -0.125 4.515; O -0.330 4.231 -0.369; H -0.484 4.732 0.447; H -1.229 3.954 -0.673"}, {"species": "[In(C₁₀H₁₂N₂O₈)(H₂O)₂]⁻", "spin": "singlet", "coordination_number": 8, "shape": "dodecahedral", "bonds_to_the_centre": [{"donor": "carboxyl O of C₁₀H₁₂N₂O₈", "B3LYP-D4_lengths_Å": [2.213, 2.215, 2.232, 2.232], "ωB97M-V_bond_orders": [0.35, 0.35, 0.33, 0.32]}, {"donor": "amine N of C₁₀H₁₂N₂O₈", "B3LYP-D4_lengths_Å": [2.459, 2.46], "ωB97M-V_bond_orders": [0.22, 0.22]}, {"donor": "H₂O", "B3LYP-D4_lengths_Å": [2.451, 2.457], "ωB97M-V_bond_orders": [0.19, 0.19]}], "ωB97M-V_charges_e": {"In": 1.41, "C₁₀H₁₂N₂O₈": -2.63, "H₂O, on average": 0.11}, "most_positive_proton": {"on": "O", "ωB97M-V_charge_e": 0.42, "B3LYP-D4_bond_length_Å": 0.971}, "ωB97M-V_levels_eV": {"highest filled": -9.474, "lowest empty": 0.5}, "ωB97M-V_dipole_D": 6.09, "ωB97M-V_SMD_solvation_energy_kJ_per_mol": -334.7, "B3LYP-D4_zero_point_energy_kJ_per_mol": 752.8, "symmetry_number": 1.0, "searched": {"relaxations by the learned potential": 1188, "constitutions ranked by DFT": 57, "forms that DFT began to relax": 12}, "other_forms": [{"form": "[In(C₁₀H₁₂N₂O₈)(H₂O)]⁻", "spin": "singlet", "shape": "pentagonal bipyramidal", "donors": {"carboxyl O of C₁₀H₁₂N₂O₈": 4, "amine N of C₁₀H₁₂N₂O₈": 2, "H₂O": 1}, "free_energy_above_it_with_no_outer_waters_kJ_per_mol": {"ωB97M-V": -16.2, "PBE0-D3(BJ)": -24.2, "r²SCAN-D4": -15.7, "LC-ωPBE-D3(BJ)": -25.2}}, {"form": "[In(C₁₀H₁₂N₂O₈)]⁻", "spin": "singlet", "shape": "octahedral", "donors": {"carboxyl O of C₁₀H₁₂N₂O₈": 4, "amine N of C₁₀H₁₂N₂O₈": 2}, "free_energy_above_it_with_no_outer_waters_kJ_per_mol": {"ωB97M-V": -1.3, "PBE0-D3(BJ)": -16.3, "r²SCAN-D4": 0.2, "LC-ωPBE-D3(BJ)": -18.8}}], "B3LYP-D4_harmonic_wavenumbers_cm⁻¹": "41 49 56 68 75 83 101 106 121 126 129 135 146 154 156 165 176 183 190 191 210 238 239 248 255 297 303 363 372 379 387 432 456 458 460 477 494 499 515 530 553 565 594 604 632 671 725 732 742 745 852 878 934 937 941 944 977 989 992 997 1016 1037 1082 1136 1140 1141 1198 1237 1268 1282 1283 1313 1330 1336 1345 1352 1354 1385 1396 1399 1404 1404 1413 1434 1436 1445 1448 1469 1476 1580 1581 1626 1630 1632 1640 3038 3046 3052 3053 3056 3057 3112 3112 3118 3120 3122 3134 3740 3742 3818 3819", "B3LYP-D4_atoms_Å": "In 0.000 0.000 0.000; O -0.727 -1.920 0.876; C -0.784 -2.089 2.143; O -1.187 -3.132 2.686; C -0.391 -0.913 3.039; N 0.488 0.086 2.408; C 0.134 1.448 2.823; C -1.096 1.978 2.084; O -1.383 1.443 0.954; O -1.737 2.915 2.588; C 1.919 -0.221 2.610; C 2.390 -1.365 1.722; N 2.197 -1.070 0.287; C 3.190 -0.109 -0.222; C 2.776 1.361 -0.132; O 1.527 1.627 -0.067; O 3.668 2.226 -0.178; C 2.146 -2.279 -0.542; C 1.353 -2.064 -1.833; O 0.495 -1.111 -1.849; O 1.548 -2.834 -2.788; H -1.342 -0.434 3.318; H 0.058 -1.304 3.966; H -0.037 1.519 3.909; H 0.962 2.127 2.572; H 2.498 0.688 2.403; H 2.109 -0.491 3.662; H 3.455 -1.559 1.934; H 1.843 -2.286 1.961; H 4.161 -0.239 0.282; H 3.357 -0.294 -1.294; H 1.626 -3.073 0.012; H 3.152 -2.652 -0.793; O -2.194 -0.535 -0.954; O -0.559 1.559 -1.815; H -2.099 -0.745 -1.897; H -2.395 -1.386 -0.530; H 0.151 2.217 -1.731; H -1.370 2.042 -1.588", "forms_compared_with_outer_waters": {"about": "Each is from its own search, and as DFT left it. Their free energies are by ωB97M-V and the learned potential's vibrations, and are unsure by about 10 kJ/mol. ", "forms": [{"form": "[In(C₁₀H₁₂N₂O₈)(H₂O)₂]⁻", "spin": "singlet", "shape": "square antiprismatic", "donors": {"carboxyl O of C₁₀H₁₂N₂O₈": 4, "amine N of C₁₀H₁₂N₂O₈": 2, "H₂O": 2}, "free_energy_kJ_per_mol": 0}, {"form": "[In(C₁₀H₁₂N₂O₈)(H₂O)]⁻", "spin": "singlet", "shape": "pentagonal bipyramidal", "donors": {"carboxyl O of C₁₀H₁₂N₂O₈": 4, "amine N of C₁₀H₁₂N₂O₈": 2, "H₂O": 1}, "free_energy_kJ_per_mol": 1}]}, "its_clusters_with_outer_waters": [{"hydrogen_bonds_given_to_the_outer_waters": 4, "hydrogen_bonds_taken_from_them": 9, "ωB97M-V_charge_on_them_e": -0.28, "B3LYP-D4_bonds_to_the_centre_Å": {"carboxyl O of C₁₀H₁₂N₂O₈": [2.234, 2.238, 2.259, 2.272], "amine N of C₁₀H₁₂N₂O₈": [2.476, 2.478], "H₂O": [2.351, 2.355]}, "ωB97M-V_chemical_potential_less_that_with_no_outer_waters_kJ_per_mol": -33.9}], "the_first_cluster's_B3LYP-D4_atoms_Å": "In 0.000 0.000 0.000; O -0.768 -1.908 0.966; C -1.030 -1.947 2.214; O -1.543 -2.923 2.797; C -0.739 -0.695 3.033; N 0.293 0.177 2.452; C 0.055 1.584 2.795; C -0.951 2.256 1.869; O -1.258 1.678 0.782; O -1.397 3.379 2.206; C 1.662 -0.262 2.802; C 2.142 -1.448 1.975; N 2.117 -1.177 0.522; C 3.211 -0.285 0.105; C 2.869 1.197 0.169; O 1.650 1.534 0.176; O 3.817 2.021 0.158; C 2.110 -2.407 -0.277; C 1.468 -2.190 -1.643; O 0.560 -1.294 -1.732; O 1.829 -2.899 -2.602; H -1.693 -0.146 3.076; H -0.482 -0.987 4.064; H -0.282 1.705 3.838; H 0.991 2.150 2.689; H 2.338 0.591 2.667; H 1.711 -0.542 3.868; H 3.168 -1.697 2.298; H 1.525 -2.333 2.169; H 4.126 -0.474 0.690; H 3.459 -0.477 -0.951; H 1.503 -3.167 0.234; H 3.122 -2.820 -0.410; O -2.168 -0.397 -0.830; O -0.085 1.426 -1.867; H -2.342 -1.296 -1.204; H -2.420 0.210 -1.551; H 0.050 2.386 -1.672; H -0.882 1.359 -2.448; O -2.246 -5.315 1.696; H -3.214 -5.338 1.642; H -2.031 -4.434 2.097; O 3.136 3.475 -2.182; H 2.963 2.678 -2.727; H 3.460 3.106 -1.332; O 1.919 -1.283 -4.852; H 1.851 -1.921 -4.102; H 1.009 -1.218 -5.181; O -1.142 -1.463 -3.929; H -1.794 -2.030 -3.462; H -0.439 -1.358 -3.246; O -0.994 -4.208 -0.530; H -0.820 -3.390 -0.007; H -1.467 -4.773 0.120; O 0.565 4.057 -1.493; H 0.179 4.652 -2.153; H 1.512 3.928 -1.771; O 2.226 1.113 -3.401; H 2.174 0.294 -3.942; H 1.396 1.126 -2.876; O 0.618 5.128 1.062; H -0.071 4.637 1.549; H 0.562 4.775 0.144; O 3.174 4.247 1.788; H 3.367 3.502 1.180; H 2.264 4.538 1.549; O -2.283 0.911 -3.345; H -1.923 0.071 -3.739; H -2.582 1.468 -4.077; O -2.896 4.528 0.178; H -2.986 3.837 -0.495; H -2.374 4.097 0.897; O -2.693 -2.805 -2.049; H -3.600 -3.141 -2.002; H -2.129 -3.444 -1.531"}], "run_times": ["a search by a learned potential (OrbMol-v2, with a cheap continuum), with single points and forces by B3LYP-D4 in C-PCM water in PySCF, 3 runs (45 to 48 atoms): 2,201 to 2,941 s each on 16 vCPUs (AMD EPYC, Intel Xeon).", "relaxation of the likeliest forms by B3LYP-D4 in C-PCM water, in PySCF, 3 runs (39 to 40 atoms): 626 to 2,679 s each on 16 vCPUs (AMD EPYC).", "a search by a learned potential (OrbMol-v2, with a cheap continuum), with single points by B3LYP-D4 in C-PCM water in PySCF (3 atoms): 18 s on 8 vCPUs (AMD EPYC).", "relaxation of the likeliest forms by B3LYP-D4 in C-PCM water, in PySCF (3 atoms): 17 s on 4 vCPUs (AMD EPYC).", "vibrations by B3LYP-D4 in C-PCM water, in PySCF (3 atoms): 5 s on 4 vCPUs (AMD EPYC).", "def2-TZVPD single points in PySCF, in four functionals in SMD water, and in ωB97M-V also in C-PCM and a vacuum (3 atoms): 11 s on 4 vCPUs (AMD EPYC).", "def2-TZVPD single points in PySCF, in four functionals in SMD water, and in ωB97M-V also in C-PCM and a vacuum, 11 runs (33 to 40 atoms): 934 to 1,928 s each on 16 vCPUs (AMD EPYC, Intel Xeon).", "vibrations by B3LYP-D4 in C-PCM water, in PySCF, 8 runs (33 to 40 atoms): 1,100 to 2,956 s each on 32 vCPUs (AMD EPYC).", "a search of outer waters by a learned potential (OrbMol-v2, with a cheap continuum), 4 runs (72 to 76 atoms): 1,999 to 2,399 s each on 32 vCPUs (AMD EPYC).", "relaxation with outer waters by B3LYP-D4 in C-PCM water, in PySCF, 4 runs (72 to 76 atoms): 1,343 to 1,707 s each on 32 vCPUs (AMD EPYC).", "def2-TZVPD single points in PySCF, in three functionals in SMD water, 4 runs (72 to 76 atoms): 1,426 to 1,812 s each on 60 vCPUs (AMD EPYC, Intel Xeon).", "vibrations with outer waters by B3LYP-D4 in C-PCM water, in PySCF, 13 runs (73 to 75 atoms): 2,980 to 4,991 s each on 32 vCPUs (AMD EPYC, Intel Xeon).", "a search by a learned potential (OrbMol-v2, with a cheap continuum), with single points by B3LYP-D4 in C-PCM water in PySCF (45 atoms): 1,308 s on 16 vCPUs (AMD EPYC)."]}